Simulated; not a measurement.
{"formula": "LaMg3Pd", "space_group": "P2_1/m", "property": "relaxed structure and formation energy", "method": {"name": "r²SCAN", "program": "dft", "known_error": "On alloys and other crystals with few anions or none in our tests, it missed measured formation enthalpies by 0.05 eV per atom and volumes by 1.5% on average. Its competing phases and elements may have used any of our builds. Put on one zero, their energies agreed within 0.13 meV per atom in nine of ten, but about one magnetic run in fifty ended in another state."}, "notes": ["A learned potential took the relaxation's first steps, and DFT finished it. No distortion of lower symmetry was looked for, except any that an order of spins or orbitals brings, so the crystal may be unstable against one.", "The hull is built from a list of measured and predicted phases of these elements, in the same method. Most of those were relaxed by a learned potential and then loosely by DFT, which in a few left the potential's cell as it was.", "In our tests the cohesive energies of 22 transition metals missed by 0.4 eV per atom on average, and a compound carries its elements' errors in proportion.", "The states at the Fermi level are averaged over about 0.1 eV.", "A label such as Mg1 counts that element's sites, in the structure's order.", "The formation energy is relative to double hcp La, hcp Mg and fcc Pd (ferromagnetic in r²SCAN, unlike the real metal; the moments lower that metal by about 10 meV per Pd atom).", "Our list of phases has no other structure of this formula, so none was compared."], "values": {"formation_energy_eV_per_atom": -0.394, "energy_above_hull_meV_per_atom": 47, "cohesive_energy_eV_per_atom": 3.03, "band_gap_eV": 0.0, "states_at_fermi_level_per_eV_per_atom": 0.46, "unenhanced_sommerfeld_coefficient_mJ_per_K2_per_mol_of_atoms": 1.09, "density_g_per_cm3": 4.43, "volume_Å3_per_atom": 23.87, "magnetic_order": "none", "dimensions_of_bonding": 3, "is_polar": false, "nearest_neighbours_Å": {"Mg–Pd": 2.78, "La–Pd": 2.97}, "neighbours": {"La": "4 Pd (1 at 2.97, 1 at 3.08 and 2 at 3.30 Å), 9 Mg at 3.37 to 3.62 Å and 2 La at 3.78 Å", "Mg1": "1 Pd at 2.78 Å, 8 Mg at 3.15 to 3.56 Å and 3 La (2 at 3.53 and 1 at 3.62 Å)", "Mg2": "2 Pd at 2.79 and 2.84 Å, 6 Mg at 2.94 to 3.33 Å and 3 La (1 at 3.37, 1 at 3.55 and 1 at 3.58 Å)", "Pd": "5 Mg (1 at 2.78, 2 at 2.79 and 2 at 2.84 Å) and 4 La (1 at 2.97, 1 at 3.08 and 2 at 3.30 Å)"}, "shortest_distances_of_other_pairs_Å": {"Pd–Pd": 3.47}, "lowest_mixture_of_other_formulas": [{"formula": "LaMg2Pd", "space_group": "Cmcm", "share_of_atoms": 0.722, "formation_energy_eV_per_atom": -0.54, "structure_is_from": "the Materials Project"}, {"formula": "La2Mg17", "space_group": "P6_3/mmc", "share_of_atoms": 0.186, "formation_energy_eV_per_atom": -0.093, "structure_is_from": "the Materials Project"}, {"formula": "Mg26Pd7", "space_group": "Fm-3", "share_of_atoms": 0.092, "formation_energy_eV_per_atom": -0.366, "structure_is_by_analogy": true}], "energy_above_that_mixture_meV_per_atom": 47}, "structure": {"cell": {"a": 5.665, "b": 5.999, "c": 7.496, "beta": 110.47}, "sites": [["La", "2e", 0.0821, 0.25, 0.3794], ["Mg", "2e", 0.0421, 0.25, 0.8866], ["Mg", "4f", 0.48, 0.5051, 0.1989], ["Pd", "2e", 0.6625, 0.25, 0.5307]], "relaxed_in": "r²SCAN", "before_relaxation": {"source": "a calculated one from the Alexandria database", "space_group": "P2_1/m", "cell": {"a": 5.691, "b": 6.02, "c": 7.515, "beta": 111.05}, "sites": [["La", "2e", 0.0827, 0.25, 0.3766], ["Mg", "2e", 0.0452, 0.25, 0.8862], ["Mg", "4f", 0.481, 0.5051, 0.1994], ["Pd", "2e", 0.6648, 0.25, 0.5317]]}}, "notes_on_the_results": {"notes": ["No lower state came from starting with parallel or opposed spins."]}, "run_times": {"relaxation_and_ground_state": ["The learned potential PET-MAD, first guess at the structure, which DFT may not use (10 atoms): 11 s on 4 vCPUs (AMD EPYC).", "r²SCAN single point, 4 runs (10 atoms): from 10 s (150 k-points, light settings) to 15 s (48 k-points, spin-polarised) on 4 vCPUs (AMD EPYC), summing to 47 s.", "r²SCAN single point, 9 runs: from 7 s (10 atoms, 150 k-points, spin-polarised, light settings) to 20 s (20 atoms, 72 k-points, spin-polarised, light settings) on 16 vCPUs (AMD EPYC), summing to 2.0 min.", "r²SCAN relaxation (10 atoms, 160 k-points, 5 steps): 10 s on 16 vCPUs (AMD EPYC).", "r²SCAN single point with band energies (10 atoms, 200 k-points, bands at 292 k-points): 15 s on 16 vCPUs (AMD EPYC).", "Together these used 43 vCPU-minutes."]}}